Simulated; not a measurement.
{"material": "amorphous Al₀.₅La₀.₅O₁.₂₉N₀.₁₄ on GaN", "family": "amorphous insulators on GaN and silicon carbide", "design": {"channel": "GaN", "host": "Al", "guest": "La", "share": 0.5, "nitrogen": 0.1}, "what": "one periodic stack of amorphous Al₀.₅La₀.₅O₁.₂₉N₀.₁₄ and GaN(0001), with two interfaces", "formula": "Al23Ga120La23H18N128O66", "method": "Quenched from the melt with the learned potential PET-MAD, and partly relaxed in r²SCAN with the channel's inner planes held. The barriers use this stack's line-up, HSE06 edges for the channel, and dielectric-dependent PBE0 edges for the vibrating glass. The channel is two mirrored halves, whose backs are capped with hydrogen and face each other across a gap.", "check_against_measurements": {"summary": "Barriers for holes were compared with 18 photoemission values from three groups, mostly of simple oxides on GaN. A change of insulator within one group's values was 0.63 eV off, against 1.03 eV for predicting no change, but among the metal oxides alone it was hardly better than predicting no change. Barriers for electrons failed the same check (1.6 eV off, no better than no change), and oxynitrides, the interface's own dipole and the other properties are unchecked.", "properties": {"barrier for holes": {"bar": "missed, with an error in a change of 0.63 eV, where 0.5 was allowed and predicting no change gives 1.03", "least_change_taken_as_resolved": "0.65 eV"}}, "failed": {"barrier for electrons": "an error in a change of 1.63 eV, against a bar of 0.50 and 1.60 for predicting no change"}}, "known_limit": "Against 12 measured cases on GaN and SiC, ten of this method's conduction edges were within about 0.8 eV, as often high as low. MgO's was about 3 eV too low, and that of an oxide of Al and Ti 1.5 eV too high. So a change in the barrier for electrons between insulators was no better than predicting none.", "caveats": ["By our own rule, a cell is partly crystallised if its cations' strongest Bragg peak is over half a perfect crystal's. Glassy ones have 0.15 to 0.4 of it, and some lie between.", "The hybrid's gaps of these glasses can miss those of real films by about 2 eV either way. Silica's is 9.9 eV against a measured 8.9 (Afanas'ev and Stesmans, 2000), and MgO's barriers on GaN are 2.3 eV for holes and 0.1 for electrons, against a measured 1.2 and 2.8 (Supardan and colleagues, 2019)."], "against_photoemission": "This very pair wasn't compared. In the check's Al₂O₃ on GaN, the insulator's conduction edge over the channel's valence edge is 0.13 eV above the median of 3 series of measurements (whose values span 0.8 eV), and the barrier for holes is within 0.1 eV of the median of 2 series of measurements (whose values span 0.8 eV). In the check's Al₀.₆₄Ti₀.₃₆O₁.₆₈ on GaN, the insulator's conduction edge over the channel's valence edge is 1.55 eV above one group's measured value, and the barrier for holes is 0.66 eV above one group's measured value. In the check's La₂O₃ on GaN, the barrier for holes is 0.97 eV below one group's measured value. Nitrogen moves the valence edge, and this design may miss by another amount.", "quench_ps": 13.8, "partly_crystallised": false, "strongest_bragg_peak_of_the_cations": 0.197, "barriers_ev": {"electrons": 1.944, "holes": 0.06}, "r2scan_gap_at_one_k_point_ev": 1.613, "largest_force_left_ev_angstrom": 0.188, "structure_from_learned_potential": {"lattice_angstrom": [[9.567, 5.524, 0.0], [-9.567, 5.524, 0.0], [0.0, 0.0, 47.565]], "sites_fractional": [["Ga", 0.9983, 0.4994, 0.5896], ["Ga", 0.1666, 0.8349, 0.5932], ["Ga", 0.002, 0.0031, 0.5895], ["Ga", 0.1696, 0.3379, 0.5885], ["Ga", 0.3302, 0.6656, 0.5894], ["Ga", 0.3345, 0.1732, 0.5869], ["Ga", 0.5071, 0.5045, 0.593], ["Ga", 0.6672, 0.8317, 0.5902], ["Ga", 0.5018, 0.0033, 0.5816], ["Ga", 0.6679, 0.337, 0.5865], ["Ga", 0.8377, 0.6733, 0.59], ["Ga", 0.8343, 0.165, 0.591], ["N", 0.1634, 0.6687, 0.5768], ["N", 0.3328, 0.0017, 0.5769], ["N", 0.1663, 0.1704, 0.5752], ["N", 0.3391, 0.5029, 0.5769], ["N", 0.4993, 0.8337, 0.5769], ["N", 0.5025, 0.3373, 0.575], ["N", 0.6688, 0.6689, 0.5759], ["N", 0.8326, 0.0001, 0.577], ["N", 0.6705, 0.1685, 0.5752], ["N", 0.8363, 0.5046, 0.5763], ["N", 0.0064, 0.8391, 0.5766], ["N", 0.9992, 0.3326, 0.5765], ["Ga", 0.1658, 0.6673, 0.5356], ["Ga", 0.3305, 0.9994, 0.5345], ["Ga", 0.1657, 0.167, 0.5346], ["Ga", 0.3351, 0.5, 0.5356], ["Ga", 0.5002, 0.831, 0.5345], ["Ga", 0.5003, 0.3352, 0.5347], ["Ga", 0.6665, 0.666, 0.5355], ["Ga", 0.8333, 0.9998, 0.5356], ["Ga", 0.6693, 0.1685, 0.5338], ["Ga", 0.8347, 0.502, 0.535], ["Ga", 0.0009, 0.8339, 0.5357], ["Ga", 1.0, 0.3332, 0.5352], ["N", 0.0, 0.5, 0.5218], ["N", 0.1667, 0.8333, 0.5218], ["N", 0.0, 0.0, 0.5218], ["N", 0.1667, 0.3333, 0.5218], ["N", 0.3333, 0.6667, 0.5218], ["N", 0.3333, 0.1667, 0.5218], ["N", 0.5, 0.5, 0.5218], ["N", 0.6667, 0.8333, 0.5218], ["N", 0.5, 0.0, 0.5218], ["N", 0.6667, 0.3333, 0.5218], ["N", 0.8333, 0.6667, 0.5218], ["N", 0.8333, 0.1667, 0.5218], ["Ga", 0.0, 0.5, 0.4807], ["Ga", 0.1667, 0.8333, 0.4807], ["Ga", 0.0, 0.0, 0.4807], ["Ga", 0.1667, 0.3333, 0.4807], ["Ga", 0.3333, 0.6667, 0.4807], ["Ga", 0.3333, 0.1667, 0.4807], ["Ga", 0.5, 0.5, 0.4807], ["Ga", 0.6667, 0.8333, 0.4807], ["Ga", 0.5, 0.0, 0.4807], ["Ga", 0.6667, 0.3333, 0.4807], ["Ga", 0.8333, 0.6667, 0.4807], ["Ga", 0.8333, 0.1667, 0.4807], ["N", 0.1667, 0.6667, 0.4672], ["N", 0.3333, 1.0, 0.4672], ["N", 0.1667, 0.1667, 0.4672], ["N", 0.3333, 0.5, 0.4672], ["N", 0.5, 0.8333, 0.4672], ["N", 0.5, 0.3333, 0.4672], ["N", 0.6667, 0.6667, 0.4672], ["N", 0.8333, 1.0, 0.4672], ["N", 0.6667, 0.1667, 0.4672], ["N", 0.8333, 0.5, 0.4672], ["N", 0.0, 0.8333, 0.4672], ["N", 1.0, 0.3333, 0.4672], ["Ga", 0.1667, 0.6667, 0.4261], ["Ga", 0.3333, 1.0, 0.4261], ["Ga", 0.1667, 0.1667, 0.4261], ["Ga", 0.3333, 0.5, 0.4261], ["Ga", 0.5, 0.8333, 0.4261], ["Ga", 0.5, 0.3333, 0.4261], ["Ga", 0.6667, 0.6667, 0.4261], ["Ga", 0.8333, 1.0, 0.4261], ["Ga", 0.6667, 0.1667, 0.4261], ["Ga", 0.8333, 0.5, 0.4261], ["Ga", 0.0, 0.8333, 0.4261], ["Ga", 1.0, 0.3333, 0.4261], ["N", 0.0, 0.5, 0.4126], ["N", 0.1667, 0.8333, 0.4126], ["N", 0.0, 0.0, 0.4126], ["N", 0.1667, 0.3333, 0.4126], ["N", 0.3333, 0.6667, 0.4126], ["N", 0.3333, 0.1667, 0.4126], ["N", 0.5, 0.5, 0.4126], ["N", 0.6667, 0.8333, 0.4126], ["N", 0.5, 0.0, 0.4126], ["N", 0.6667, 0.3333, 0.4126], ["N", 0.8333, 0.6667, 0.4126], ["N", 0.8333, 0.1667, 0.4126], ["Ga", 0.0, 0.5, 0.3715], ["Ga", 0.1667, 0.8333, 0.3715], ["Ga", 0.0, 0.0, 0.3715], ["Ga", 0.1667, 0.3333, 0.3715], ["Ga", 0.3333, 0.6667, 0.3715], ["Ga", 0.3333, 0.1667, 0.3715], ["Ga", 0.5, 0.5, 0.3715], ["Ga", 0.6667, 0.8333, 0.3715], ["Ga", 0.5, 0.0, 0.3715], ["Ga", 0.6667, 0.3333, 0.3715], ["Ga", 0.8333, 0.6667, 0.3715], ["Ga", 0.8333, 0.1667, 0.3715], ["N", 0.1667, 0.6667, 0.358], ["N", 0.3333, 1.0, 0.358], ["N", 0.1667, 0.1667, 0.358], ["N", 0.3333, 0.5, 0.358], ["N", 0.5, 0.8333, 0.358], ["N", 0.5, 0.3333, 0.358], ["N", 0.6667, 0.6667, 0.358], ["N", 0.8333, 1.0, 0.358], ["N", 0.6667, 0.1667, 0.358], ["N", 0.8333, 0.5, 0.358], ["N", 0.0, 0.8333, 0.358], ["N", 1.0, 0.3333, 0.358], ["H", 0.3333, 1.0, 0.3366], ["H", 0.1667, 0.1667, 0.3366], ["H", 0.3333, 0.5, 0.3366], ["H", 0.5, 0.8333, 0.3366], ["H", 0.6667, 0.6667, 0.3366], ["H", 0.6667, 0.1667, 0.3366], ["H", 0.8333, 0.5, 0.3366], ["H", 0.0, 0.8333, 0.3366], ["H", 1.0, 0.3333, 0.3366], ["Ga", 0.9993, 0.4986, 0.0003], ["Ga", 0.1671, 0.8307, 0.002], ["Ga", 0.9994, 0.9979, 0.0012], ["Ga", 0.1665, 0.3293, 0.0001], ["Ga", 0.3311, 0.6607, 0.0013], ["Ga", 0.3357, 0.1604, 1.0], ["Ga", 0.4981, 0.4944, 0.0003], ["Ga", 0.6704, 0.8302, 0.0024], ["Ga", 0.5016, 0.9955, 0.0012], ["Ga", 0.6672, 0.3349, 0.9973], ["Ga", 0.8341, 0.6668, 0.9998], ["Ga", 0.8353, 0.1624, 0.9999], ["N", 0.1668, 0.6639, 0.0142], ["N", 0.3353, 0.995, 0.0142], ["N", 0.1691, 0.1632, 0.013], ["N", 0.3322, 0.4947, 0.0136], ["N", 0.5015, 0.8293, 0.0138], ["N", 0.5002, 0.3277, 0.0133], ["N", 0.666, 0.6619, 0.014], ["N", 0.8333, 0.9974, 0.015], ["N", 0.6674, 0.1671, 0.0114], ["N", 0.8319, 0.4983, 0.0131], ["N", 0.0005, 0.8319, 0.0139], ["N", 0.0004, 0.3323, 0.0133], ["Ga", 0.1665, 0.666, 0.0551], ["Ga", 0.3336, 0.9997, 0.0551], ["Ga", 0.1674, 0.1665, 0.0545], ["Ga", 0.3333, 0.499, 0.0547], ["Ga", 0.5002, 0.8328, 0.055], ["Ga", 0.5006, 0.3325, 0.0543], ["Ga", 0.6667, 0.6656, 0.0549], ["Ga", 0.8335, 0.0001, 0.0554], ["Ga", 0.6673, 0.1678, 0.0539], ["Ga", 0.8328, 0.4995, 0.0543], ["Ga", 0.9996, 0.8329, 0.055], ["Ga", 0.0003, 0.3335, 0.0545], ["N", 0.0, 0.5, 0.0681], ["N", 0.1667, 0.8333, 0.0681], ["N", 0.0, 0.0, 0.0681], ["N", 0.1667, 0.3333, 0.0681], ["N", 0.3333, 0.6667, 0.0681], ["N", 0.3333, 0.1667, 0.0681], ["N", 0.5, 0.5, 0.0681], ["N", 0.6667, 0.8333, 0.0681], ["N", 0.5, 0.0, 0.0681], ["N", 0.6667, 0.3333, 0.0681], ["N", 0.8333, 0.6667, 0.0681], ["N", 0.8333, 0.1667, 0.0681], ["Ga", 0.0, 0.5, 0.1092], ["Ga", 0.1667, 0.8333, 0.1092], ["Ga", 0.0, 0.0, 0.1092], ["Ga", 0.1667, 0.3333, 0.1092], ["Ga", 0.3333, 0.6667, 0.1092], ["Ga", 0.3333, 0.1667, 0.1092], ["Ga", 0.5, 0.5, 0.1092], ["Ga", 0.6667, 0.8333, 0.1092], ["Ga", 0.5, 0.0, 0.1092], ["Ga", 0.6667, 0.3333, 0.1092], ["Ga", 0.8333, 0.6667, 0.1092], ["Ga", 0.8333, 0.1667, 0.1092], ["N", 0.1667, 0.6667, 0.1227], ["N", 0.3333, 1.0, 0.1227], ["N", 0.1667, 0.1667, 0.1227], ["N", 0.3333, 0.5, 0.1227], ["N", 0.5, 0.8333, 0.1227], ["N", 0.5, 0.3333, 0.1227], ["N", 0.6667, 0.6667, 0.1227], ["N", 0.8333, 1.0, 0.1227], ["N", 0.6667, 0.1667, 0.1227], ["N", 0.8333, 0.5, 0.1227], ["N", 0.0, 0.8333, 0.1227], ["N", 1.0, 0.3333, 0.1227], ["Ga", 0.1667, 0.6667, 0.1638], ["Ga", 0.3333, 1.0, 0.1638], ["Ga", 0.1667, 0.1667, 0.1638], ["Ga", 0.3333, 0.5, 0.1638], ["Ga", 0.5, 0.8333, 0.1638], ["Ga", 0.5, 0.3333, 0.1638], ["Ga", 0.6667, 0.6667, 0.1638], ["Ga", 0.8333, 1.0, 0.1638], ["Ga", 0.6667, 0.1667, 0.1638], ["Ga", 0.8333, 0.5, 0.1638], ["Ga", 0.0, 0.8333, 0.1638], ["Ga", 1.0, 0.3333, 0.1638], ["N", 0.0, 0.5, 0.1773], ["N", 0.1667, 0.8333, 0.1773], ["N", 0.0, 0.0, 0.1773], ["N", 0.1667, 0.3333, 0.1773], ["N", 0.3333, 0.6667, 0.1773], ["N", 0.3333, 0.1667, 0.1773], ["N", 0.5, 0.5, 0.1773], ["N", 0.6667, 0.8333, 0.1773], ["N", 0.5, 0.0, 0.1773], ["N", 0.6667, 0.3333, 0.1773], ["N", 0.8333, 0.6667, 0.1773], ["N", 0.8333, 0.1667, 0.1773], ["Ga", 0.0, 0.5, 0.2184], ["Ga", 0.1667, 0.8333, 0.2184], ["Ga", 0.0, 0.0, 0.2184], ["Ga", 0.1667, 0.3333, 0.2184], ["Ga", 0.3333, 0.6667, 0.2184], ["Ga", 0.3333, 0.1667, 0.2184], ["Ga", 0.5, 0.5, 0.2184], ["Ga", 0.6667, 0.8333, 0.2184], ["Ga", 0.5, 0.0, 0.2184], ["Ga", 0.6667, 0.3333, 0.2184], ["Ga", 0.8333, 0.6667, 0.2184], ["Ga", 0.8333, 0.1667, 0.2184], ["N", 0.1667, 0.6667, 0.2319], ["N", 0.3333, 1.0, 0.2319], ["N", 0.1667, 0.1667, 0.2319], ["N", 0.3333, 0.5, 0.2319], ["N", 0.5, 0.8333, 0.2319], ["N", 0.5, 0.3333, 0.2319], ["N", 0.6667, 0.6667, 0.2319], ["N", 0.8333, 1.0, 0.2319], ["N", 0.6667, 0.1667, 0.2319], ["N", 0.8333, 0.5, 0.2319], ["N", 0.0, 0.8333, 0.2319], ["N", 1.0, 0.3333, 0.2319], ["H", 0.3333, 1.0, 0.2533], ["H", 0.1667, 0.1667, 0.2533], ["H", 0.3333, 0.5, 0.2533], ["H", 0.5, 0.8333, 0.2533], ["H", 0.6667, 0.6667, 0.2533], ["H", 0.6667, 0.1667, 0.2533], ["H", 0.8333, 0.5, 0.2533], ["H", 0.0, 0.8333, 0.2533], ["H", 1.0, 0.3333, 0.2533], ["O", 0.9933, 0.6067, 0.7242], ["La", 0.5574, 0.1851, 0.7713], ["La", 0.7283, 0.2043, 0.9261], ["La", 0.3497, 0.231, 0.7093], ["La", 0.0125, 0.881, 0.6639], ["O", 0.983, 0.4566, 0.6293], ["O", 0.3149, 0.154, 0.7642], ["O", 0.1655, 0.8329, 0.962], ["La", 0.682, 0.2565, 0.8467], ["O", 0.0787, 0.8602, 0.7535], ["O", 0.9108, 0.0171, 0.6986], ["Al", 0.1336, 0.7807, 0.7284], ["O", 0.9631, 0.2523, 0.9176], ["O", 0.1181, 0.4301, 0.8746], ["La", 0.9783, 0.562, 0.7899], ["Al", 0.4478, 0.9083, 0.8933], ["Al", 0.5094, 0.6266, 0.9047], ["O", 0.6641, 0.3203, 0.6254], ["O", 0.8549, 0.6731, 0.8052], ["La", 0.6368, 0.8601, 0.8512], ["O", 0.0404, 0.0904, 0.7488], ["O", 0.6665, 0.8242, 0.9619], ["O", 0.0382, 0.6822, 0.9128], ["N", 0.5559, 0.0204, 0.8098], ["N", 0.763, 0.8958, 0.7885], ["Al", 0.6886, 0.675, 0.6426], ["O", 0.5659, 0.211, 0.721], ["O", 0.5106, 0.4781, 0.9624], ["O", 0.7949, 0.347, 0.8887], ["O", 0.173, 0.8617, 0.6947], ["O", 0.1235, 0.1442, 0.9182], ["La", 0.0858, 0.9212, 0.8956], ["O", 0.8632, 0.8773, 0.9107], ["Al", 0.7287, 0.0419, 0.7972], ["N", 0.5475, 0.627, 0.8675], ["N", 0.3952, 0.5326, 0.7592], ["O", 0.0405, 0.3987, 0.7684], ["O", 0.8512, 0.7061, 0.6278], ["La", 0.3005, 0.8699, 0.8294], ["La", 0.0109, 0.1909, 0.8748], ["Al", 0.0068, 0.6795, 0.9485], ["O", 0.0917, 0.0436, 0.8024], ["La", 0.8184, 0.8595, 0.7429], ["Al", 0.3307, 0.971, 0.947], ["Al", 0.1561, 0.4922, 0.6417], ["O", 0.2919, 0.6475, 0.6268], ["O", 0.2711, 0.7507, 0.7385], ["O", 0.8482, 0.1517, 0.962], ["O", 0.5054, 0.6965, 0.8133], ["La", 0.4457, 0.7611, 0.7706], ["O", 0.9697, 0.9935, 0.9625], ["O", 0.1833, 0.8521, 0.6317], ["La", 0.2071, 0.3278, 0.7748], ["La", 0.1608, 0.4905, 0.9299], ["O", 0.567, 0.3266, 0.808], ["O", 0.3474, 0.6654, 0.9626], ["O", 0.0297, 0.0424, 0.6275], ["Al", 0.8114, 0.3189, 0.6417], ["O", 0.1548, 0.313, 0.9611], ["O", 0.1693, 0.122, 0.8646], ["O", 0.8639, 0.1071, 0.8255], ["O", 0.8085, 0.1648, 0.6297], ["Al", 0.5037, 0.8097, 0.9513], ["La", 0.3581, 0.2834, 0.9254], ["Al", 0.8292, 0.8415, 0.9461], ["La", 0.1597, 0.5105, 0.7211], ["O", 0.1849, 0.5603, 0.6753], ["O", 0.3227, 0.3831, 0.8179], ["O", 0.1761, 0.1416, 0.6748], ["O", 0.3392, 0.2157, 0.6247], ["O", 0.7623, 0.7589, 0.675], ["O", 0.011, 0.5315, 0.9618], ["La", 0.3417, 0.211, 0.8338], ["Al", 0.5134, 0.3301, 0.6397], ["O", 0.8774, 0.8815, 0.8448], ["O", 0.6577, 0.8128, 0.6287], ["O", 0.6208, 0.5404, 0.9134], ["O", 0.7651, 0.3058, 0.6769], ["O", 0.5871, 0.767, 0.7287], ["La", 0.3122, 0.8134, 0.6647], ["Al", 0.0233, 0.1704, 0.717], ["O", 0.3464, 0.4815, 0.9123], ["O", 0.4873, 0.2352, 0.6703], ["N", 0.839, 0.6801, 0.9587], ["N", 0.3809, 0.7916, 0.8624], ["Al", 0.6236, 0.5147, 0.8755], ["O", 0.6807, 0.3631, 0.9572], ["La", 0.6091, 0.5684, 0.7983], ["O", 0.5225, 0.4609, 0.7083], ["Al", 0.1815, 0.1942, 0.6407], ["O", 0.7884, 0.5855, 0.8604], ["O", 0.5167, 0.332, 0.869], ["O", 0.067, 0.781, 0.8507], ["Al", 0.6732, 0.5174, 0.9477], ["O", 0.1949, 0.3155, 0.7199], ["Al", 0.8955, 0.7343, 0.8398], ["La", 0.7397, 0.9744, 0.6665], ["La", 0.9859, 0.5463, 0.8722], ["O", 0.6251, 0.0426, 0.8844], ["O", 0.6921, 0.6064, 0.7501], ["Al", 0.8765, 0.2875, 0.7521], ["O", 0.1672, 0.343, 0.6295], ["O", 0.8917, 0.4232, 0.8285], ["O", 0.751, 0.1298, 0.7655], ["O", 0.5462, 0.004, 0.6754], ["Al", 0.5916, 0.1747, 0.686], ["Al", 0.1372, 0.0253, 0.7675], ["Al", 0.5341, 0.5853, 0.7327], ["O", 0.7892, 0.385, 0.758], ["Al", 0.0075, 0.1601, 0.9447], ["O", 0.9358, 0.2683, 0.7195], ["Al", 0.9146, 0.9795, 0.8131], ["La", 0.3191, 0.5613, 0.8454], ["N", 0.3435, 0.9792, 0.9093], ["La", 0.7512, 0.4737, 0.7161], ["O", 0.4838, 0.9596, 0.9608], ["O", 0.2254, 0.6723, 0.8066], ["O", 0.3469, 0.1279, 0.9618], ["O", 0.5034, 0.7854, 0.9147], ["N", 0.5466, 0.5042, 0.6315]]}, "structure_after_r2scan": {"lattice_angstrom": [[9.567, 5.524, 0.0], [-9.567, 5.524, 0.0], [0.0, 0.0, 47.565]], "sites_fractional": [["Ga", 0.9955, 0.4986, 0.5895], ["Ga", 0.1649, 0.8347, 0.5935], ["Ga", 0.0019, 0.0044, 0.5901], ["Ga", 0.1679, 0.3393, 0.5887], ["Ga", 0.3298, 0.6667, 0.5899], ["Ga", 0.3305, 0.1725, 0.5882], ["Ga", 0.5057, 0.5039, 0.5934], ["Ga", 0.6687, 0.8319, 0.5928], ["Ga", 0.5022, 0.0044, 0.5829], ["Ga", 0.6654, 0.3357, 0.5868], ["Ga", 0.8373, 0.6727, 0.5896], ["Ga", 0.8332, 0.1651, 0.5917], ["N", 0.1621, 0.6685, 0.5768], ["N", 0.3324, 0.0026, 0.5774], ["N", 0.1652, 0.1718, 0.5753], ["N", 0.3379, 0.5037, 0.577], ["N", 0.501, 0.8346, 0.5778], ["N", 0.4991, 0.3354, 0.5754], ["N", 0.6679, 0.6698, 0.5763], ["N", 0.8315, 0.9993, 0.5776], ["N", 0.6697, 0.1689, 0.5751], ["N", 0.8337, 0.5033, 0.576], ["N", 0.0057, 0.8402, 0.5766], ["N", 0.9981, 0.3329, 0.5762], ["Ga", 0.1655, 0.6672, 0.5359], ["Ga", 0.3307, 0.9997, 0.5351], ["Ga", 0.1657, 0.1673, 0.5348], ["Ga", 0.335, 0.5001, 0.5359], ["Ga", 0.5008, 0.8313, 0.5353], ["Ga", 0.4997, 0.3348, 0.5351], ["Ga", 0.6663, 0.6666, 0.536], ["Ga", 0.8328, 0.9995, 0.5363], ["Ga", 0.6691, 0.1684, 0.5342], ["Ga", 0.8343, 0.5016, 0.5351], ["Ga", 0.001, 0.8344, 0.5359], ["Ga", 0.9997, 0.333, 0.5354], ["N", 0.0, 0.5, 0.5218], ["N", 0.1667, 0.8333, 0.5218], ["N", 0.0, 0.0, 0.5218], ["N", 0.1667, 0.3333, 0.5218], ["N", 0.3333, 0.6667, 0.5218], ["N", 0.3333, 0.1667, 0.5218], ["N", 0.5, 0.5, 0.5218], ["N", 0.6667, 0.8333, 0.5218], ["N", 0.5, 0.0, 0.5218], ["N", 0.6667, 0.3333, 0.5218], ["N", 0.8333, 0.6667, 0.5218], ["N", 0.8333, 0.1667, 0.5218], ["Ga", 0.0, 0.5, 0.4807], ["Ga", 0.1667, 0.8333, 0.4807], ["Ga", 0.0, 0.0, 0.4807], ["Ga", 0.1667, 0.3333, 0.4807], ["Ga", 0.3333, 0.6667, 0.4807], ["Ga", 0.3333, 0.1667, 0.4807], ["Ga", 0.5, 0.5, 0.4807], ["Ga", 0.6667, 0.8333, 0.4807], ["Ga", 0.5, 0.0, 0.4807], ["Ga", 0.6667, 0.3333, 0.4807], ["Ga", 0.8333, 0.6667, 0.4807], ["Ga", 0.8333, 0.1667, 0.4807], ["N", 0.1667, 0.6667, 0.4672], ["N", 0.3333, 1.0, 0.4672], ["N", 0.1667, 0.1667, 0.4672], ["N", 0.3333, 0.5, 0.4672], ["N", 0.5, 0.8333, 0.4672], ["N", 0.5, 0.3333, 0.4672], ["N", 0.6667, 0.6667, 0.4672], ["N", 0.8333, 1.0, 0.4672], ["N", 0.6667, 0.1667, 0.4672], ["N", 0.8333, 0.5, 0.4672], ["N", 0.0, 0.8333, 0.4672], ["N", 1.0, 0.3333, 0.4672], ["Ga", 0.1667, 0.6667, 0.4261], ["Ga", 0.3333, 1.0, 0.4261], ["Ga", 0.1667, 0.1667, 0.4261], ["Ga", 0.3333, 0.5, 0.4261], ["Ga", 0.5, 0.8333, 0.4261], ["Ga", 0.5, 0.3333, 0.4261], ["Ga", 0.6667, 0.6667, 0.4261], ["Ga", 0.8333, 1.0, 0.4261], ["Ga", 0.6667, 0.1667, 0.4261], ["Ga", 0.8333, 0.5, 0.4261], ["Ga", 0.0, 0.8333, 0.4261], ["Ga", 1.0, 0.3333, 0.4261], ["N", 0.0, 0.5, 0.4126], ["N", 0.1667, 0.8333, 0.4126], ["N", 0.0, 0.0, 0.4126], ["N", 0.1667, 0.3333, 0.4126], ["N", 0.3333, 0.6667, 0.4126], ["N", 0.3333, 0.1667, 0.4126], ["N", 0.5, 0.5, 0.4126], ["N", 0.6667, 0.8333, 0.4126], ["N", 0.5, 0.0, 0.4126], ["N", 0.6667, 0.3333, 0.4126], ["N", 0.8333, 0.6667, 0.4126], ["N", 0.8333, 0.1667, 0.4126], ["Ga", 0.0, 0.5, 0.3715], ["Ga", 0.1667, 0.8333, 0.3715], ["Ga", 0.0, 0.0, 0.3715], ["Ga", 0.1667, 0.3333, 0.3715], ["Ga", 0.3333, 0.6667, 0.3715], ["Ga", 0.3333, 0.1667, 0.3715], ["Ga", 0.5, 0.5, 0.3715], ["Ga", 0.6667, 0.8333, 0.3715], ["Ga", 0.5, 0.0, 0.3715], ["Ga", 0.6667, 0.3333, 0.3715], ["Ga", 0.8333, 0.6667, 0.3715], ["Ga", 0.8333, 0.1667, 0.3715], ["N", 0.1667, 0.6667, 0.358], ["N", 0.3333, 1.0, 0.358], ["N", 0.1667, 0.1667, 0.358], ["N", 0.3333, 0.5, 0.358], ["N", 0.5, 0.8333, 0.358], ["N", 0.5, 0.3333, 0.358], ["N", 0.6667, 0.6667, 0.358], ["N", 0.8333, 1.0, 0.358], ["N", 0.6667, 0.1667, 0.358], ["N", 0.8333, 0.5, 0.358], ["N", 0.0, 0.8333, 0.358], ["N", 1.0, 0.3333, 0.358], ["H", 0.3333, 1.0, 0.3366], ["H", 0.1667, 0.1667, 0.3366], ["H", 0.3333, 0.5, 0.3366], ["H", 0.5, 0.8333, 0.3366], ["H", 0.6667, 0.6667, 0.3366], ["H", 0.6667, 0.1667, 0.3366], ["H", 0.8333, 0.5, 0.3366], ["H", 0.0, 0.8333, 0.3366], ["H", 1.0, 0.3333, 0.3366], ["Ga", 0.999, 0.5005, 0.9997], ["Ga", 0.1672, 0.8322, 0.0015], ["Ga", 0.999, 0.9989, 0.001], ["Ga", 0.1652, 0.3302, 0.9999], ["Ga", 0.3311, 0.6618, 0.0012], ["Ga", 0.3357, 0.1628, 0.9992], ["Ga", 0.4979, 0.4956, 0.9997], ["Ga", 0.6693, 0.8314, 0.0019], ["Ga", 0.5006, 0.9965, 0.0006], ["Ga", 0.6665, 0.3362, 0.9966], ["Ga", 0.8333, 0.6678, 0.9995], ["Ga", 0.8345, 0.1635, 0.9992], ["N", 0.1667, 0.6654, 0.0141], ["N", 0.3351, 0.9968, 0.0139], ["N", 0.1688, 0.1642, 0.013], ["N", 0.332, 0.4956, 0.0135], ["N", 0.5013, 0.831, 0.0138], ["N", 0.5002, 0.329, 0.0131], ["N", 0.6658, 0.6637, 0.0139], ["N", 0.8328, 0.9986, 0.0148], ["N", 0.6667, 0.1681, 0.0112], ["N", 0.8314, 0.4993, 0.0128], ["N", 0.0005, 0.8328, 0.0138], ["N", 0.9991, 0.3337, 0.0132], ["Ga", 0.1664, 0.6662, 0.0548], ["Ga", 0.3336, 1.0, 0.0547], ["Ga", 0.1675, 0.1666, 0.0542], ["Ga", 0.3334, 0.499, 0.0545], ["Ga", 0.5003, 0.8332, 0.0548], ["Ga", 0.5006, 0.3326, 0.0539], ["Ga", 0.6666, 0.6659, 0.0546], ["Ga", 0.8333, 0.0002, 0.0551], ["Ga", 0.6671, 0.1681, 0.0535], ["Ga", 0.8326, 0.4996, 0.0539], ["Ga", 0.9995, 0.833, 0.0547], ["Ga", 0.9999, 0.3337, 0.0541], ["N", 0.0, 0.5, 0.0681], ["N", 0.1667, 0.8333, 0.0681], ["N", 0.0, 0.0, 0.0681], ["N", 0.1667, 0.3333, 0.0681], ["N", 0.3333, 0.6667, 0.0681], ["N", 0.3333, 0.1667, 0.0681], ["N", 0.5, 0.5, 0.0681], ["N", 0.6667, 0.8333, 0.0681], ["N", 0.5, 0.0, 0.0681], ["N", 0.6667, 0.3333, 0.0681], ["N", 0.8333, 0.6667, 0.0681], ["N", 0.8333, 0.1667, 0.0681], ["Ga", 0.0, 0.5, 0.1092], ["Ga", 0.1667, 0.8333, 0.1092], ["Ga", 0.0, 0.0, 0.1092], ["Ga", 0.1667, 0.3333, 0.1092], ["Ga", 0.3333, 0.6667, 0.1092], ["Ga", 0.3333, 0.1667, 0.1092], ["Ga", 0.5, 0.5, 0.1092], ["Ga", 0.6667, 0.8333, 0.1092], ["Ga", 0.5, 0.0, 0.1092], ["Ga", 0.6667, 0.3333, 0.1092], ["Ga", 0.8333, 0.6667, 0.1092], ["Ga", 0.8333, 0.1667, 0.1092], ["N", 0.1667, 0.6667, 0.1227], ["N", 0.3333, 1.0, 0.1227], ["N", 0.1667, 0.1667, 0.1227], ["N", 0.3333, 0.5, 0.1227], ["N", 0.5, 0.8333, 0.1227], ["N", 0.5, 0.3333, 0.1227], ["N", 0.6667, 0.6667, 0.1227], ["N", 0.8333, 1.0, 0.1227], ["N", 0.6667, 0.1667, 0.1227], ["N", 0.8333, 0.5, 0.1227], ["N", 0.0, 0.8333, 0.1227], ["N", 1.0, 0.3333, 0.1227], ["Ga", 0.1667, 0.6667, 0.1638], ["Ga", 0.3333, 1.0, 0.1638], ["Ga", 0.1667, 0.1667, 0.1638], ["Ga", 0.3333, 0.5, 0.1638], ["Ga", 0.5, 0.8333, 0.1638], ["Ga", 0.5, 0.3333, 0.1638], ["Ga", 0.6667, 0.6667, 0.1638], ["Ga", 0.8333, 1.0, 0.1638], ["Ga", 0.6667, 0.1667, 0.1638], ["Ga", 0.8333, 0.5, 0.1638], ["Ga", 0.0, 0.8333, 0.1638], ["Ga", 1.0, 0.3333, 0.1638], ["N", 0.0, 0.5, 0.1773], ["N", 0.1667, 0.8333, 0.1773], ["N", 0.0, 0.0, 0.1773], ["N", 0.1667, 0.3333, 0.1773], ["N", 0.3333, 0.6667, 0.1773], ["N", 0.3333, 0.1667, 0.1773], ["N", 0.5, 0.5, 0.1773], ["N", 0.6667, 0.8333, 0.1773], ["N", 0.5, 0.0, 0.1773], ["N", 0.6667, 0.3333, 0.1773], ["N", 0.8333, 0.6667, 0.1773], ["N", 0.8333, 0.1667, 0.1773], ["Ga", 0.0, 0.5, 0.2184], ["Ga", 0.1667, 0.8333, 0.2184], ["Ga", 0.0, 0.0, 0.2184], ["Ga", 0.1667, 0.3333, 0.2184], ["Ga", 0.3333, 0.6667, 0.2184], ["Ga", 0.3333, 0.1667, 0.2184], ["Ga", 0.5, 0.5, 0.2184], ["Ga", 0.6667, 0.8333, 0.2184], ["Ga", 0.5, 0.0, 0.2184], ["Ga", 0.6667, 0.3333, 0.2184], ["Ga", 0.8333, 0.6667, 0.2184], ["Ga", 0.8333, 0.1667, 0.2184], ["N", 0.1667, 0.6667, 0.2319], ["N", 0.3333, 1.0, 0.2319], ["N", 0.1667, 0.1667, 0.2319], ["N", 0.3333, 0.5, 0.2319], ["N", 0.5, 0.8333, 0.2319], ["N", 0.5, 0.3333, 0.2319], ["N", 0.6667, 0.6667, 0.2319], ["N", 0.8333, 1.0, 0.2319], ["N", 0.6667, 0.1667, 0.2319], ["N", 0.8333, 0.5, 0.2319], ["N", 0.0, 0.8333, 0.2319], ["N", 1.0, 0.3333, 0.2319], ["H", 0.3333, 1.0, 0.2533], ["H", 0.1667, 0.1667, 0.2533], ["H", 0.3333, 0.5, 0.2533], ["H", 0.5, 0.8333, 0.2533], ["H", 0.6667, 0.6667, 0.2533], ["H", 0.6667, 0.1667, 0.2533], ["H", 0.8333, 0.5, 0.2533], ["H", 0.0, 0.8333, 0.2533], ["H", 1.0, 0.3333, 0.2533], ["O", 0.0044, 0.6245, 0.7264], ["La", 0.5763, 0.2041, 0.7705], ["La", 0.7325, 0.209, 0.9243], ["La", 0.3592, 0.2406, 0.7105], ["La", 0.0031, 0.8784, 0.6635], ["O", 0.978, 0.4594, 0.629], ["O", 0.3372, 0.1738, 0.7658], ["O", 0.1661, 0.8361, 0.9618], ["La", 0.6976, 0.2733, 0.8443], ["O", 0.1196, 0.8698, 0.7582], ["O", 0.9062, 0.0012, 0.6986], ["Al", 0.1502, 0.795, 0.7282], ["O", 0.9656, 0.2529, 0.917], ["O", 0.1311, 0.4462, 0.8751], ["La", 0.9845, 0.5749, 0.7858], ["Al", 0.445, 0.9152, 0.8922], ["Al", 0.5066, 0.6269, 0.9036], ["O", 0.6573, 0.3158, 0.6254], ["O", 0.8633, 0.6878, 0.8028], ["La", 0.6418, 0.8717, 0.8506], ["O", 0.0783, 0.0918, 0.7419], ["O", 0.6636, 0.8255, 0.9615], ["O", 0.0363, 0.6932, 0.912], ["N", 0.5695, 0.0401, 0.8092], ["N", 0.7715, 0.9087, 0.7882], ["Al", 0.6912, 0.6621, 0.6431], ["O", 0.566, 0.2157, 0.7206], ["O", 0.5128, 0.4823, 0.9621], ["O", 0.8116, 0.3537, 0.8866], ["O", 0.1701, 0.8802, 0.6953], ["O", 0.1248, 0.1445, 0.9183], ["La", 0.0775, 0.9254, 0.8935], ["O", 0.8626, 0.8829, 0.9109], ["Al", 0.738, 0.0553, 0.7964], ["N", 0.5474, 0.6325, 0.8665], ["N", 0.4208, 0.5571, 0.7586], ["O", 0.0495, 0.4029, 0.7657], ["O", 0.8524, 0.6984, 0.6273], ["La", 0.3088, 0.8855, 0.8265], ["La", 0.0188, 0.2081, 0.8734], ["Al", 0.0073, 0.6844, 0.9478], ["O", 0.0972, 0.0633, 0.7996], ["La", 0.8445, 0.8706, 0.7454], ["Al", 0.3299, 0.9752, 0.9464], ["Al", 0.1514, 0.499, 0.6414], ["O", 0.2924, 0.6523, 0.6272], ["O", 0.2932, 0.7649, 0.7309], ["O", 0.8449, 0.1512, 0.9613], ["O", 0.5126, 0.7156, 0.8127], ["La", 0.4564, 0.7775, 0.769], ["O", 0.9677, 0.9945, 0.9626], ["O", 0.1786, 0.8548, 0.6319], ["La", 0.2209, 0.3385, 0.7724], ["La", 0.1655, 0.4909, 0.9297], ["O", 0.5849, 0.3468, 0.8077], ["O", 0.3471, 0.6661, 0.9627], ["O", 0.0346, 0.045, 0.6278], ["Al", 0.8072, 0.3163, 0.6418], ["O", 0.1472, 0.3134, 0.9615], ["O", 0.1863, 0.1469, 0.8647], ["O", 0.8695, 0.118, 0.8256], ["O", 0.8056, 0.1668, 0.6294], ["Al", 0.5005, 0.8101, 0.9503], ["La", 0.3615, 0.2753, 0.9205], ["Al", 0.8271, 0.8432, 0.9459], ["La", 0.1685, 0.5181, 0.7201], ["O", 0.1738, 0.5684, 0.6746], ["O", 0.3385, 0.4006, 0.8157], ["O", 0.1547, 0.1697, 0.6779], ["O", 0.3291, 0.2149, 0.6261], ["O", 0.7646, 0.722, 0.6769], ["O", 0.0127, 0.5371, 0.9613], ["La", 0.3569, 0.2288, 0.8329], ["Al", 0.5071, 0.325, 0.64], ["O", 0.8895, 0.8939, 0.8441], ["O", 0.6673, 0.808, 0.6315], ["O", 0.625, 0.5478, 0.9125], ["O", 0.7612, 0.3138, 0.6768], ["O", 0.613, 0.7828, 0.7224], ["La", 0.3058, 0.8207, 0.6662], ["Al", 0.0491, 0.1732, 0.7098], ["O", 0.3492, 0.4778, 0.9124], ["O", 0.4771, 0.2254, 0.67], ["N", 0.8388, 0.6829, 0.9586], ["N", 0.3803, 0.8037, 0.8606], ["Al", 0.6309, 0.5264, 0.8744], ["O", 0.6805, 0.365, 0.9566], ["La", 0.6111, 0.5805, 0.7973], ["O", 0.5325, 0.4677, 0.7081], ["Al", 0.1733, 0.2014, 0.642], ["O", 0.7952, 0.598, 0.8589], ["O", 0.5262, 0.3415, 0.8693], ["O", 0.0739, 0.7919, 0.8486], ["Al", 0.6725, 0.5201, 0.9469], ["O", 0.2151, 0.3352, 0.7209], ["Al", 0.9025, 0.7437, 0.8375], ["La", 0.6975, 0.9161, 0.6782], ["La", 0.9987, 0.562, 0.8706], ["O", 0.6256, 0.0444, 0.885], ["O", 0.7084, 0.621, 0.7486], ["Al", 0.8888, 0.2886, 0.7482], ["O", 0.1634, 0.3494, 0.6293], ["O", 0.9088, 0.4422, 0.8265], ["O", 0.7629, 0.137, 0.7639], ["O", 0.5403, 0.003, 0.6772], ["Al", 0.5908, 0.1767, 0.686], ["Al", 0.1618, 0.0385, 0.767], ["Al", 0.5532, 0.6014, 0.7309], ["O", 0.8036, 0.3897, 0.7537], ["Al", 0.0069, 0.16, 0.9441], ["O", 0.9513, 0.2625, 0.7163], ["Al", 0.9231, 0.9935, 0.8127], ["La", 0.3233, 0.5748, 0.8428], ["N", 0.3442, 0.989, 0.9087], ["La", 0.7629, 0.4886, 0.7133], ["O", 0.4797, 0.9587, 0.9605], ["O", 0.2383, 0.6917, 0.8018], ["O", 0.3479, 0.1322, 0.9612], ["O", 0.4935, 0.7818, 0.9139], ["N", 0.5424, 0.4991, 0.6317]]}, "definitions": "The barrier for holes is the channel's valence edge less the insulator's, and that for electrons is the insulator's conduction edge less the channel's. By our own rule, the glass's valence edge passes over one filled level for every 20 anions, which in oxides usually puts it 0.2 to 0.7 eV under the highest, and with nitrogen can put it further. Its conduction edge passes over up to as many empty levels that are spread over fewer than ten atoms.", "run_times": ["r²SCAN and HSE06 on the channel's crystal (4 atoms): 11 s on 16 vCPUs (Intel Xeon).", "melt, quench and vibrations of the glass with PET-MAD, 6 runs (107 atoms): 2,384 to 3,358 s each on 4 vCPUs (AMD EPYC).", "r²SCAN relaxation of the glass in the DFT code, 6 runs (107 atoms): 308 to 1,019 s each on 16 vCPUs (AMD EPYC, Intel Xeon).", "levels of the glass in the DFT code, once with HSE06 and twice with dielectric-dependent PBE0, 6 runs (107 atoms): 234 to 487 s each on 16 vCPUs (AMD EPYC, Intel Xeon).", "melt and quench of the insulator on the channel with PET-MAD, 10 runs (288 atoms): 807 to 1,651 s each on 16 vCPUs (AMD EPYC, Intel Xeon).", "r²SCAN relaxation of the stack in the DFT code, 10 runs (378 atoms): 453 to 1,351 s each on 16 vCPUs (AMD EPYC, Intel Xeon)."]}